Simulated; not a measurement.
{"material": "amorphous Tb₂Zr₂O₇ on GaN", "family": "amorphous insulators on GaN and silicon carbide", "design": {"channel": "GaN", "host": "Zr", "guest": "Tb", "share": 0.5, "nitrogen": 0}, "what": "one periodic stack of amorphous Tb₂Zr₂O₇ and GaN(0001), with two interfaces", "formula": "Ga120Tb18Zr18H18N120O72", "method": "Quenched from the melt with the learned potential PET-MAD, and partly relaxed in r²SCAN (our DFT code) with the channel's inner planes held. The barriers use this stack's line-up, HSE06 edges for the channel, and dielectric-dependent PBE0 edges for the vibrating glass. The channel is two mirrored halves, whose backs are capped with hydrogen and face each other across a gap.", "check_against_measurements": {"summary": "Barriers for holes were compared with 18 photoemission values from three groups, mostly of simple oxides on GaN. A change of insulator within one group's values was 0.63 eV off, against 1.03 eV for predicting no change, but among the metal oxides alone it was hardly better than predicting no change. Barriers for electrons failed the same check (1.6 eV off, no better than no change), and oxynitrides, the interface's own dipole and the other properties are unchecked.", "properties": {"barrier for holes": {"bar": "missed, with an error in a change of 0.63 eV, where 0.5 was allowed and predicting no change gives 1.03", "least_change_taken_as_resolved": "0.65 eV"}}, "failed": {"barrier for electrons": "an error in a change of 1.63 eV, against a bar of 0.50 and 1.60 for predicting no change"}}, "known_limit": "Against 12 measured cases on GaN and SiC, ten of this method's conduction edges were within about 0.8 eV, as often high as low. MgO's was about 3 eV too low, and that of an oxide of Al and Ti 1.5 eV too high. So a change in the barrier for electrons between insulators was no better than predicting none. Where our DFT code holds a lanthanide's 4f shell in the core, it uses pslibrary's PAW files with an added f projector. That projector was set by agreement with VASP, so a repeat in VASP isn't wholly independent.", "caveats": ["The learned potential treated Tb as Y. DFT has Tb with its 4f shell in the core, so the edges leave out any 4f levels.", "By our own rule, a cell is partly crystallised if its cations' strongest Bragg peak is over half a perfect crystal's. Glassy ones have 0.15 to 0.4 of it, and some lie between.", "The hybrid's gaps of these glasses can miss those of real films by about 2 eV either way. Silica's is 9.9 eV against a measured 8.9 (Afanas'ev and Stesmans, 2000), and MgO's barriers on GaN are 2.3 eV for holes and 0.1 for electrons, against a measured 1.2 and 2.8 (Supardan and colleagues, 2019)."], "against_photoemission": "This very pair wasn't compared. In the check's ZrO₂ on GaN, the insulator's conduction edge over the channel's valence edge is 0.32 eV below one group's measured value, and the barrier for holes is 0.75 eV above one group's measured value. This design may miss by another amount.", "quench_ps": 14.1, "partly_crystallised": false, "strongest_bragg_peak_of_the_cations": 0.324, "barriers_ev": {"electrons": 1.289, "holes": 1.289}, "r2scan_gap_at_one_k_point_ev": 2.355, "largest_force_left_ev_angstrom": 0.052, "structure_from_learned_potential": {"lattice_angstrom": [[9.567, 5.524, 0.0], [-9.567, 5.524, 0.0], [0.0, 0.0, 45.196]], "sites_fractional": [["Ga", 0.0031, 0.4957, 0.6207], ["Ga", 0.1737, 0.8364, 0.6205], ["Ga", 0.0061, 0.9993, 0.6197], ["Ga", 0.1692, 0.3326, 0.6205], ["Ga", 0.3348, 0.6646, 0.6223], ["Ga", 0.3377, 0.1692, 0.6202], ["Ga", 0.5029, 0.5025, 0.6189], ["Ga", 0.6717, 0.8318, 0.6215], ["Ga", 0.5029, 0.9986, 0.6228], ["Ga", 0.6688, 0.3322, 0.6215], ["Ga", 0.8418, 0.6668, 0.6203], ["Ga", 0.8342, 0.1639, 0.6206], ["N", 0.1694, 0.6656, 0.6071], ["N", 0.341, 0.0034, 0.607], ["N", 0.1707, 0.1674, 0.6061], ["N", 0.334, 0.5005, 0.6061], ["N", 0.504, 0.833, 0.608], ["N", 0.5047, 0.3351, 0.6064], ["N", 0.6736, 0.6684, 0.6067], ["N", 0.8358, 0.9982, 0.6068], ["N", 0.6675, 0.1636, 0.6072], ["N", 0.8363, 0.4963, 0.6068], ["N", 0.0062, 0.8338, 0.6059], ["N", 0.0006, 0.3288, 0.6066], ["Ga", 0.1672, 0.6665, 0.5638], ["Ga", 0.3348, 0.0005, 0.5636], ["Ga", 0.1673, 0.167, 0.5632], ["Ga", 0.3331, 0.5004, 0.5633], ["Ga", 0.5005, 0.8335, 0.5642], ["Ga", 0.5009, 0.3334, 0.5633], ["Ga", 0.6679, 0.6674, 0.5634], ["Ga", 0.8333, 0.9996, 0.5635], ["Ga", 0.6663, 0.1659, 0.5638], ["Ga", 0.8335, 0.4991, 0.5636], ["Ga", 0.0009, 0.8333, 0.5631], ["Ga", 1.0, 0.3326, 0.5634], ["N", 0.0, 0.5, 0.5492], ["N", 0.1667, 0.8333, 0.5492], ["N", 0.0, 0.0, 0.5492], ["N", 0.1667, 0.3333, 0.5492], ["N", 0.3333, 0.6667, 0.5492], ["N", 0.3333, 0.1667, 0.5492], ["N", 0.5, 0.5, 0.5492], ["N", 0.6667, 0.8333, 0.5492], ["N", 0.5, 0.0, 0.5492], ["N", 0.6667, 0.3333, 0.5492], ["N", 0.8333, 0.6667, 0.5492], ["N", 0.8333, 0.1667, 0.5492], ["Ga", 0.0, 0.5, 0.5059], ["Ga", 0.1667, 0.8333, 0.5059], ["Ga", 0.0, 0.0, 0.5059], ["Ga", 0.1667, 0.3333, 0.5059], ["Ga", 0.3333, 0.6667, 0.5059], ["Ga", 0.3333, 0.1667, 0.5059], ["Ga", 0.5, 0.5, 0.5059], ["Ga", 0.6667, 0.8333, 0.5059], ["Ga", 0.5, 0.0, 0.5059], ["Ga", 0.6667, 0.3333, 0.5059], ["Ga", 0.8333, 0.6667, 0.5059], ["Ga", 0.8333, 0.1667, 0.5059], ["N", 0.1667, 0.6667, 0.4917], ["N", 0.3333, 1.0, 0.4917], ["N", 0.1667, 0.1667, 0.4917], ["N", 0.3333, 0.5, 0.4917], ["N", 0.5, 0.8333, 0.4917], ["N", 0.5, 0.3333, 0.4917], ["N", 0.6667, 0.6667, 0.4917], ["N", 0.8333, 1.0, 0.4917], ["N", 0.6667, 0.1667, 0.4917], ["N", 0.8333, 0.5, 0.4917], ["N", 0.0, 0.8333, 0.4917], ["N", 1.0, 0.3333, 0.4917], ["Ga", 0.1667, 0.6667, 0.4484], ["Ga", 0.3333, 1.0, 0.4484], ["Ga", 0.1667, 0.1667, 0.4484], ["Ga", 0.3333, 0.5, 0.4484], ["Ga", 0.5, 0.8333, 0.4484], ["Ga", 0.5, 0.3333, 0.4484], ["Ga", 0.6667, 0.6667, 0.4484], ["Ga", 0.8333, 1.0, 0.4484], ["Ga", 0.6667, 0.1667, 0.4484], ["Ga", 0.8333, 0.5, 0.4484], ["Ga", 0.0, 0.8333, 0.4484], ["Ga", 1.0, 0.3333, 0.4484], ["N", 0.0, 0.5, 0.4342], ["N", 0.1667, 0.8333, 0.4342], ["N", 0.0, 0.0, 0.4342], ["N", 0.1667, 0.3333, 0.4342], ["N", 0.3333, 0.6667, 0.4342], ["N", 0.3333, 0.1667, 0.4342], ["N", 0.5, 0.5, 0.4342], ["N", 0.6667, 0.8333, 0.4342], ["N", 0.5, 0.0, 0.4342], ["N", 0.6667, 0.3333, 0.4342], ["N", 0.8333, 0.6667, 0.4342], ["N", 0.8333, 0.1667, 0.4342], ["Ga", 0.0, 0.5, 0.3909], ["Ga", 0.1667, 0.8333, 0.3909], ["Ga", 0.0, 0.0, 0.3909], ["Ga", 0.1667, 0.3333, 0.3909], ["Ga", 0.3333, 0.6667, 0.3909], ["Ga", 0.3333, 0.1667, 0.3909], ["Ga", 0.5, 0.5, 0.3909], ["Ga", 0.6667, 0.8333, 0.3909], ["Ga", 0.5, 0.0, 0.3909], ["Ga", 0.6667, 0.3333, 0.3909], ["Ga", 0.8333, 0.6667, 0.3909], ["Ga", 0.8333, 0.1667, 0.3909], ["N", 0.1667, 0.6667, 0.3768], ["N", 0.3333, 1.0, 0.3768], ["N", 0.1667, 0.1667, 0.3768], ["N", 0.3333, 0.5, 0.3768], ["N", 0.5, 0.8333, 0.3768], ["N", 0.5, 0.3333, 0.3768], ["N", 0.6667, 0.6667, 0.3768], ["N", 0.8333, 1.0, 0.3768], ["N", 0.6667, 0.1667, 0.3768], ["N", 0.8333, 0.5, 0.3768], ["N", 0.0, 0.8333, 0.3768], ["N", 1.0, 0.3333, 0.3768], ["H", 0.3333, 1.0, 0.3542], ["H", 0.1667, 0.1667, 0.3542], ["H", 0.3333, 0.5, 0.3542], ["H", 0.5, 0.8333, 0.3542], ["H", 0.6667, 0.6667, 0.3542], ["H", 0.6667, 0.1667, 0.3542], ["H", 0.8333, 0.5, 0.3542], ["H", 0.0, 0.8333, 0.3542], ["H", 1.0, 0.3333, 0.3542], ["Ga", 0.9978, 0.5016, 0.0075], ["Ga", 0.1601, 0.8374, 0.9993], ["Ga", 0.9938, 0.9992, 0.9991], ["Ga", 0.1675, 0.3382, 0.9986], ["Ga", 0.3311, 0.6729, 0.0016], ["Ga", 0.3358, 0.1703, 0.9978], ["Ga", 0.4984, 0.503, 0.0022], ["Ga", 0.661, 0.8327, 0.9967], ["Ga", 0.4949, 0.9993, 0.0007], ["Ga", 0.6619, 0.3327, 0.0016], ["Ga", 0.8252, 0.6645, 0.9984], ["Ga", 0.8237, 0.1654, 0.9981], ["N", 0.162, 0.6705, 0.0151], ["N", 0.3286, 0.0012, 0.014], ["N", 0.1639, 0.168, 0.0126], ["N", 0.3301, 0.5034, 0.0146], ["N", 0.4996, 0.8363, 0.0146], ["N", 0.4981, 0.3356, 0.015], ["N", 0.6654, 0.6706, 0.0143], ["N", 0.8288, 0.0022, 0.0129], ["N", 0.6621, 0.167, 0.0147], ["N", 0.8299, 0.5006, 0.0144], ["N", 0.991, 0.8315, 0.0136], ["N", 0.9957, 0.3317, 0.0128], ["Ga", 0.168, 0.6692, 0.0585], ["Ga", 0.3329, 0.0007, 0.057], ["Ga", 0.1666, 0.1663, 0.0563], ["Ga", 0.3329, 0.5002, 0.0576], ["Ga", 0.5015, 0.8343, 0.0573], ["Ga", 0.4989, 0.3329, 0.0577], ["Ga", 0.6671, 0.6684, 0.0571], ["Ga", 0.8324, 0.9996, 0.0563], ["Ga", 0.6663, 0.1662, 0.0575], ["Ga", 0.8313, 0.5006, 0.0583], ["Ga", 0.9987, 0.8332, 0.0568], ["Ga", 0.9995, 0.3307, 0.0576], ["N", 0.0, 0.5, 0.0716], ["N", 0.1667, 0.8333, 0.0716], ["N", 0.0, 0.0, 0.0716], ["N", 0.1667, 0.3333, 0.0716], ["N", 0.3333, 0.6667, 0.0716], ["N", 0.3333, 0.1667, 0.0716], ["N", 0.5, 0.5, 0.0716], ["N", 0.6667, 0.8333, 0.0716], ["N", 0.5, 0.0, 0.0716], ["N", 0.6667, 0.3333, 0.0716], ["N", 0.8333, 0.6667, 0.0716], ["N", 0.8333, 0.1667, 0.0716], ["Ga", 0.0, 0.5, 0.1149], ["Ga", 0.1667, 0.8333, 0.1149], ["Ga", 0.0, 0.0, 0.1149], ["Ga", 0.1667, 0.3333, 0.1149], ["Ga", 0.3333, 0.6667, 0.1149], ["Ga", 0.3333, 0.1667, 0.1149], ["Ga", 0.5, 0.5, 0.1149], ["Ga", 0.6667, 0.8333, 0.1149], ["Ga", 0.5, 0.0, 0.1149], ["Ga", 0.6667, 0.3333, 0.1149], ["Ga", 0.8333, 0.6667, 0.1149], ["Ga", 0.8333, 0.1667, 0.1149], ["N", 0.1667, 0.6667, 0.1291], ["N", 0.3333, 1.0, 0.1291], ["N", 0.1667, 0.1667, 0.1291], ["N", 0.3333, 0.5, 0.1291], ["N", 0.5, 0.8333, 0.1291], ["N", 0.5, 0.3333, 0.1291], ["N", 0.6667, 0.6667, 0.1291], ["N", 0.8333, 1.0, 0.1291], ["N", 0.6667, 0.1667, 0.1291], ["N", 0.8333, 0.5, 0.1291], ["N", 0.0, 0.8333, 0.1291], ["N", 1.0, 0.3333, 0.1291], ["Ga", 0.1667, 0.6667, 0.1724], ["Ga", 0.3333, 1.0, 0.1724], ["Ga", 0.1667, 0.1667, 0.1724], ["Ga", 0.3333, 0.5, 0.1724], ["Ga", 0.5, 0.8333, 0.1724], ["Ga", 0.5, 0.3333, 0.1724], ["Ga", 0.6667, 0.6667, 0.1724], ["Ga", 0.8333, 1.0, 0.1724], ["Ga", 0.6667, 0.1667, 0.1724], ["Ga", 0.8333, 0.5, 0.1724], ["Ga", 0.0, 0.8333, 0.1724], ["Ga", 1.0, 0.3333, 0.1724], ["N", 0.0, 0.5, 0.1866], ["N", 0.1667, 0.8333, 0.1866], ["N", 0.0, 0.0, 0.1866], ["N", 0.1667, 0.3333, 0.1866], ["N", 0.3333, 0.6667, 0.1866], ["N", 0.3333, 0.1667, 0.1866], ["N", 0.5, 0.5, 0.1866], ["N", 0.6667, 0.8333, 0.1866], ["N", 0.5, 0.0, 0.1866], ["N", 0.6667, 0.3333, 0.1866], ["N", 0.8333, 0.6667, 0.1866], ["N", 0.8333, 0.1667, 0.1866], ["Ga", 0.0, 0.5, 0.2299], ["Ga", 0.1667, 0.8333, 0.2299], ["Ga", 0.0, 0.0, 0.2299], ["Ga", 0.1667, 0.3333, 0.2299], ["Ga", 0.3333, 0.6667, 0.2299], ["Ga", 0.3333, 0.1667, 0.2299], ["Ga", 0.5, 0.5, 0.2299], ["Ga", 0.6667, 0.8333, 0.2299], ["Ga", 0.5, 0.0, 0.2299], ["Ga", 0.6667, 0.3333, 0.2299], ["Ga", 0.8333, 0.6667, 0.2299], ["Ga", 0.8333, 0.1667, 0.2299], ["N", 0.1667, 0.6667, 0.244], ["N", 0.3333, 1.0, 0.244], ["N", 0.1667, 0.1667, 0.244], ["N", 0.3333, 0.5, 0.244], ["N", 0.5, 0.8333, 0.244], ["N", 0.5, 0.3333, 0.244], ["N", 0.6667, 0.6667, 0.244], ["N", 0.8333, 1.0, 0.244], ["N", 0.6667, 0.1667, 0.244], ["N", 0.8333, 0.5, 0.244], ["N", 0.0, 0.8333, 0.244], ["N", 1.0, 0.3333, 0.244], ["H", 0.3333, 1.0, 0.2666], ["H", 0.1667, 0.1667, 0.2666], ["H", 0.3333, 0.5, 0.2666], ["H", 0.5, 0.8333, 0.2666], ["H", 0.6667, 0.6667, 0.2666], ["H", 0.6667, 0.1667, 0.2666], ["H", 0.8333, 0.5, 0.2666], ["H", 0.0, 0.8333, 0.2666], ["H", 1.0, 0.3333, 0.2666], ["O", 0.4494, 0.4388, 0.9041], ["O", 0.5794, 0.405, 0.8482], ["O", 0.2553, 0.4257, 0.715], ["Tb", 0.8597, 0.4499, 0.7478], ["Zr", 0.5029, 0.8146, 0.6885], ["Zr", 0.3147, 0.5943, 0.742], ["O", 0.8611, 0.8644, 0.7185], ["O", 0.2074, 0.7166, 0.8327], ["Tb", 0.8131, 0.9963, 0.93], ["Tb", 0.3997, 0.218, 0.8785], ["Zr", 0.0592, 0.3778, 0.6937], ["O", 0.8956, 0.5665, 0.8362], ["O", 0.3207, 0.688, 0.9619], ["O", 0.1142, 0.7588, 0.9022], ["O", 0.5011, 0.5088, 0.6593], ["O", 0.3828, 0.2354, 0.7932], ["O", 0.5362, 0.8644, 0.8511], ["O", 0.3559, 0.6814, 0.6628], ["O", 0.6772, 0.983, 0.717], ["Zr", 0.982, 0.7959, 0.7467], ["Tb", 0.5522, 0.5892, 0.8647], ["O", 0.6146, 0.3083, 0.9043], ["O", 0.6638, 0.3042, 0.6618], ["Tb", 0.1031, 0.1522, 0.7487], ["Tb", 0.6006, 0.2654, 0.8109], ["Tb", 0.309, 0.019, 0.6936], ["O", 0.0217, 0.4868, 0.6615], ["O", 0.5088, 0.5162, 0.9615], ["O", 0.1019, 0.9748, 0.7703], ["O", 0.7925, 0.1623, 0.9574], ["O", 0.6622, 0.8367, 0.9567], ["O", 0.729, 0.25, 0.8494], ["Zr", 0.0596, 0.5533, 0.8082], ["Zr", 0.5149, 0.9849, 0.7554], ["Tb", 0.9653, 0.787, 0.9273], ["O", 0.1795, 0.3409, 0.6615], ["O", 0.2419, 0.2054, 0.8418], ["O", 0.8241, 0.149, 0.6627], ["Zr", 0.353, 0.3486, 0.6848], ["Tb", 0.1717, 0.1728, 0.9365], ["O", 0.4893, 0.0081, 0.9597], ["O", 0.9887, 0.9977, 0.9575], ["O", 0.8037, 0.6288, 0.9577], ["O", 0.1929, 0.8501, 0.6607], ["O", 0.8659, 0.6169, 0.7204], ["Zr", 0.7114, 0.8468, 0.7502], ["O", 0.865, 0.0393, 0.7671], ["O", 0.7451, 0.5875, 0.8985], ["O", 0.9835, 0.6566, 0.7794], ["Zr", 0.8776, 0.1742, 0.7974], ["O", 0.9205, 0.4334, 0.892], ["O", 0.5411, 0.8199, 0.7732], ["O", 0.0537, 0.4227, 0.8426], ["O", 0.6675, 0.39, 0.7713], ["Zr", 0.2927, 0.3568, 0.8095], ["O", 0.3377, 0.1826, 0.6613], ["Tb", 0.0388, 0.6716, 0.6856], ["O", 0.3162, 0.6584, 0.9017], ["O", 0.1106, 0.5442, 0.7222], ["O", 0.2304, 0.5976, 0.7817], ["Zr", 0.6249, 0.4703, 0.9347], ["Zr", 0.628, 0.1629, 0.9345], ["O", 0.5398, 0.4284, 0.708], ["O", 0.289, 0.1914, 0.7208], ["Tb", 0.3065, 0.8371, 0.9311], ["O", 0.8944, 0.1191, 0.8393], ["O", 0.384, 0.8035, 0.7252], ["O", 0.1816, 0.3587, 0.9578], ["Zr", 0.8691, 0.0086, 0.686], ["Zr", 0.9181, 0.2637, 0.8721], ["O", 0.5166, 0.1177, 0.7223], ["O", 0.6816, 0.8321, 0.6645], ["O", 0.8506, 0.3158, 0.7118], ["O", 0.1336, 0.8525, 0.7179], ["Tb", 0.3508, 0.5422, 0.9361], ["O", 0.4585, 0.0283, 0.9021], ["O", 0.0002, 0.1779, 0.7104], ["O", 0.6607, 0.3329, 0.9603], ["O", 0.9258, 0.3711, 0.786], ["O", 0.4403, 0.094, 0.8423], ["O", 0.1442, 0.8358, 0.9593], ["O", 0.3721, 0.9397, 0.7851], ["Tb", 0.4739, 0.3455, 0.7502], ["O", 0.5107, 0.9936, 0.6661], ["O", 0.729, 0.1105, 0.8988], ["O", 0.7256, 0.7145, 0.8379], ["Tb", 0.4054, 0.7485, 0.8138], ["O", 0.8881, 0.8964, 0.8994], ["Zr", 0.5696, 0.0413, 0.8661], ["Tb", 0.6902, 0.6274, 0.6901], ["Tb", 0.1371, 0.6142, 0.8764], ["O", 0.1025, 0.2594, 0.7901], ["O", 0.8588, 0.6605, 0.6604], ["Tb", 0.0303, 0.0373, 0.8661], ["O", 0.5518, 0.6949, 0.72], ["O", 0.3503, 0.1937, 0.9579], ["O", 0.3791, 0.465, 0.7688], ["O", 0.7986, 0.7536, 0.7741], ["O", 0.037, 0.8934, 0.8314], ["O", 0.0176, 0.1976, 0.8981], ["O", 0.2011, 0.082, 0.8972], ["Tb", 0.2458, 0.0129, 0.8093], ["Zr", 0.7637, 0.4502, 0.8718], ["O", 0.0006, 0.0003, 0.6601], ["Zr", 0.679, 0.1799, 0.6892], ["Zr", 0.8743, 0.7255, 0.8152], ["O", 0.388, 0.5417, 0.8321], ["O", 0.6692, 0.1211, 0.7863]]}, "structure_after_r2scan": {"lattice_angstrom": [[9.567, 5.524, 0.0], [-9.567, 5.524, 0.0], [0.0, 0.0, 45.196]], "sites_fractional": [["Ga", 0.0023, 0.4954, 0.6199], ["Ga", 0.1717, 0.8349, 0.6197], ["Ga", 0.0056, 0.9988, 0.6196], ["Ga", 0.1678, 0.3311, 0.6199], ["Ga", 0.3347, 0.6643, 0.6221], ["Ga", 0.3373, 0.169, 0.6199], ["Ga", 0.5016, 0.5003, 0.6195], ["Ga", 0.6716, 0.8321, 0.6211], ["Ga", 0.5022, 0.998, 0.6226], ["Ga", 0.6678, 0.3312, 0.6219], ["Ga", 0.8382, 0.6654, 0.62], ["Ga", 0.8347, 0.1644, 0.6209], ["N", 0.1694, 0.665, 0.6067], ["N", 0.3402, 0.0025, 0.6068], ["N", 0.17, 0.1664, 0.6058], ["N", 0.3337, 0.4996, 0.6063], ["N", 0.5037, 0.8329, 0.6078], ["N", 0.5048, 0.3345, 0.6062], ["N", 0.6706, 0.6672, 0.6066], ["N", 0.8359, 0.999, 0.6068], ["N", 0.6677, 0.1634, 0.6074], ["N", 0.835, 0.4956, 0.6067], ["N", 0.0038, 0.8325, 0.6057], ["N", 0.0, 0.3285, 0.6063], ["Ga", 0.1673, 0.6664, 0.5636], ["Ga", 0.3349, 0.0007, 0.5635], ["Ga", 0.1672, 0.1668, 0.5631], ["Ga", 0.3332, 0.5004, 0.5634], ["Ga", 0.5004, 0.8336, 0.5641], ["Ga", 0.501, 0.3335, 0.5634], ["Ga", 0.6673, 0.6671, 0.5634], ["Ga", 0.8334, 1.0, 0.5635], ["Ga", 0.6664, 0.166, 0.564], ["Ga", 0.8332, 0.499, 0.5636], ["Ga", 0.0004, 0.8332, 0.5631], ["Ga", 0.9998, 0.3325, 0.5632], ["N", 0.0, 0.5, 0.5492], ["N", 0.1667, 0.8333, 0.5492], ["N", 0.0, 0.0, 0.5492], ["N", 0.1667, 0.3333, 0.5492], ["N", 0.3333, 0.6667, 0.5492], ["N", 0.3333, 0.1667, 0.5492], ["N", 0.5, 0.5, 0.5492], ["N", 0.6667, 0.8333, 0.5492], ["N", 0.5, 0.0, 0.5492], ["N", 0.6667, 0.3333, 0.5492], ["N", 0.8333, 0.6667, 0.5492], ["N", 0.8333, 0.1667, 0.5492], ["Ga", 0.0, 0.5, 0.5059], ["Ga", 0.1667, 0.8333, 0.5059], ["Ga", 0.0, 0.0, 0.5059], ["Ga", 0.1667, 0.3333, 0.5059], ["Ga", 0.3333, 0.6667, 0.5059], ["Ga", 0.3333, 0.1667, 0.5059], ["Ga", 0.5, 0.5, 0.5059], ["Ga", 0.6667, 0.8333, 0.5059], ["Ga", 0.5, 0.0, 0.5059], ["Ga", 0.6667, 0.3333, 0.5059], ["Ga", 0.8333, 0.6667, 0.5059], ["Ga", 0.8333, 0.1667, 0.5059], ["N", 0.1667, 0.6667, 0.4917], ["N", 0.3333, 1.0, 0.4917], ["N", 0.1667, 0.1667, 0.4917], ["N", 0.3333, 0.5, 0.4917], ["N", 0.5, 0.8333, 0.4917], ["N", 0.5, 0.3333, 0.4917], ["N", 0.6667, 0.6667, 0.4917], ["N", 0.8333, 1.0, 0.4917], ["N", 0.6667, 0.1667, 0.4917], ["N", 0.8333, 0.5, 0.4917], ["N", 0.0, 0.8333, 0.4917], ["N", 1.0, 0.3333, 0.4917], ["Ga", 0.1667, 0.6667, 0.4484], ["Ga", 0.3333, 1.0, 0.4484], ["Ga", 0.1667, 0.1667, 0.4484], ["Ga", 0.3333, 0.5, 0.4484], ["Ga", 0.5, 0.8333, 0.4484], ["Ga", 0.5, 0.3333, 0.4484], ["Ga", 0.6667, 0.6667, 0.4484], ["Ga", 0.8333, 1.0, 0.4484], ["Ga", 0.6667, 0.1667, 0.4484], ["Ga", 0.8333, 0.5, 0.4484], ["Ga", 0.0, 0.8333, 0.4484], ["Ga", 1.0, 0.3333, 0.4484], ["N", 0.0, 0.5, 0.4342], ["N", 0.1667, 0.8333, 0.4342], ["N", 0.0, 0.0, 0.4342], ["N", 0.1667, 0.3333, 0.4342], ["N", 0.3333, 0.6667, 0.4342], ["N", 0.3333, 0.1667, 0.4342], ["N", 0.5, 0.5, 0.4342], ["N", 0.6667, 0.8333, 0.4342], ["N", 0.5, 0.0, 0.4342], ["N", 0.6667, 0.3333, 0.4342], ["N", 0.8333, 0.6667, 0.4342], ["N", 0.8333, 0.1667, 0.4342], ["Ga", 0.0, 0.5, 0.3909], ["Ga", 0.1667, 0.8333, 0.3909], ["Ga", 0.0, 0.0, 0.3909], ["Ga", 0.1667, 0.3333, 0.3909], ["Ga", 0.3333, 0.6667, 0.3909], ["Ga", 0.3333, 0.1667, 0.3909], ["Ga", 0.5, 0.5, 0.3909], ["Ga", 0.6667, 0.8333, 0.3909], ["Ga", 0.5, 0.0, 0.3909], ["Ga", 0.6667, 0.3333, 0.3909], ["Ga", 0.8333, 0.6667, 0.3909], ["Ga", 0.8333, 0.1667, 0.3909], ["N", 0.1667, 0.6667, 0.3768], ["N", 0.3333, 1.0, 0.3768], ["N", 0.1667, 0.1667, 0.3768], ["N", 0.3333, 0.5, 0.3768], ["N", 0.5, 0.8333, 0.3768], ["N", 0.5, 0.3333, 0.3768], ["N", 0.6667, 0.6667, 0.3768], ["N", 0.8333, 1.0, 0.3768], ["N", 0.6667, 0.1667, 0.3768], ["N", 0.8333, 0.5, 0.3768], ["N", 0.0, 0.8333, 0.3768], ["N", 1.0, 0.3333, 0.3768], ["H", 0.3333, 1.0, 0.3542], ["H", 0.1667, 0.1667, 0.3542], ["H", 0.3333, 0.5, 0.3542], ["H", 0.5, 0.8333, 0.3542], ["H", 0.6667, 0.6667, 0.3542], ["H", 0.6667, 0.1667, 0.3542], ["H", 0.8333, 0.5, 0.3542], ["H", 0.0, 0.8333, 0.3542], ["H", 1.0, 0.3333, 0.3542], ["Ga", 0.9985, 0.5013, 0.0072], ["Ga", 0.1611, 0.8366, 0.9991], ["Ga", 0.9944, 0.998, 0.9995], ["Ga", 0.1676, 0.3369, 0.9987], ["Ga", 0.3314, 0.672, 0.0014], ["Ga", 0.3367, 0.1698, 0.9977], ["Ga", 0.4999, 0.5022, 0.0025], ["Ga", 0.6605, 0.8307, 0.9972], ["Ga", 0.4955, 0.9988, 0.0007], ["Ga", 0.6629, 0.3317, 0.0018], ["Ga", 0.8262, 0.6638, 0.9986], ["Ga", 0.8247, 0.1649, 0.9984], ["N", 0.1629, 0.6701, 0.015], ["N", 0.3293, 0.0006, 0.014], ["N", 0.1647, 0.1672, 0.0127], ["N", 0.331, 0.5027, 0.0145], ["N", 0.4995, 0.8354, 0.0147], ["N", 0.4989, 0.3345, 0.0151], ["N", 0.6665, 0.6699, 0.0146], ["N", 0.8289, 0.0009, 0.013], ["N", 0.6627, 0.166, 0.0149], ["N", 0.8306, 0.4998, 0.0146], ["N", 0.9923, 0.8308, 0.0137], ["N", 0.9965, 0.3315, 0.013], ["Ga", 0.168, 0.6692, 0.0583], ["Ga", 0.333, 0.0007, 0.0569], ["Ga", 0.1668, 0.1663, 0.0563], ["Ga", 0.333, 0.5002, 0.0575], ["Ga", 0.5014, 0.8343, 0.0573], ["Ga", 0.4989, 0.3327, 0.0577], ["Ga", 0.6673, 0.6683, 0.0572], ["Ga", 0.8323, 0.9994, 0.0564], ["Ga", 0.6661, 0.166, 0.0576], ["Ga", 0.8314, 0.5005, 0.0582], ["Ga", 0.9988, 0.833, 0.0568], ["Ga", 0.9995, 0.3308, 0.0575], ["N", 0.0, 0.5, 0.0716], ["N", 0.1667, 0.8333, 0.0716], ["N", 0.0, 0.0, 0.0716], ["N", 0.1667, 0.3333, 0.0716], ["N", 0.3333, 0.6667, 0.0716], ["N", 0.3333, 0.1667, 0.0716], ["N", 0.5, 0.5, 0.0716], ["N", 0.6667, 0.8333, 0.0716], ["N", 0.5, 0.0, 0.0716], ["N", 0.6667, 0.3333, 0.0716], ["N", 0.8333, 0.6667, 0.0716], ["N", 0.8333, 0.1667, 0.0716], ["Ga", 0.0, 0.5, 0.1149], ["Ga", 0.1667, 0.8333, 0.1149], ["Ga", 0.0, 0.0, 0.1149], ["Ga", 0.1667, 0.3333, 0.1149], ["Ga", 0.3333, 0.6667, 0.1149], ["Ga", 0.3333, 0.1667, 0.1149], ["Ga", 0.5, 0.5, 0.1149], ["Ga", 0.6667, 0.8333, 0.1149], ["Ga", 0.5, 0.0, 0.1149], ["Ga", 0.6667, 0.3333, 0.1149], ["Ga", 0.8333, 0.6667, 0.1149], ["Ga", 0.8333, 0.1667, 0.1149], ["N", 0.1667, 0.6667, 0.1291], ["N", 0.3333, 1.0, 0.1291], ["N", 0.1667, 0.1667, 0.1291], ["N", 0.3333, 0.5, 0.1291], ["N", 0.5, 0.8333, 0.1291], ["N", 0.5, 0.3333, 0.1291], ["N", 0.6667, 0.6667, 0.1291], ["N", 0.8333, 1.0, 0.1291], ["N", 0.6667, 0.1667, 0.1291], ["N", 0.8333, 0.5, 0.1291], ["N", 0.0, 0.8333, 0.1291], ["N", 1.0, 0.3333, 0.1291], ["Ga", 0.1667, 0.6667, 0.1724], ["Ga", 0.3333, 1.0, 0.1724], ["Ga", 0.1667, 0.1667, 0.1724], ["Ga", 0.3333, 0.5, 0.1724], ["Ga", 0.5, 0.8333, 0.1724], ["Ga", 0.5, 0.3333, 0.1724], ["Ga", 0.6667, 0.6667, 0.1724], ["Ga", 0.8333, 1.0, 0.1724], ["Ga", 0.6667, 0.1667, 0.1724], ["Ga", 0.8333, 0.5, 0.1724], ["Ga", 0.0, 0.8333, 0.1724], ["Ga", 1.0, 0.3333, 0.1724], ["N", 0.0, 0.5, 0.1866], ["N", 0.1667, 0.8333, 0.1866], ["N", 0.0, 0.0, 0.1866], ["N", 0.1667, 0.3333, 0.1866], ["N", 0.3333, 0.6667, 0.1866], ["N", 0.3333, 0.1667, 0.1866], ["N", 0.5, 0.5, 0.1866], ["N", 0.6667, 0.8333, 0.1866], ["N", 0.5, 0.0, 0.1866], ["N", 0.6667, 0.3333, 0.1866], ["N", 0.8333, 0.6667, 0.1866], ["N", 0.8333, 0.1667, 0.1866], ["Ga", 0.0, 0.5, 0.2299], ["Ga", 0.1667, 0.8333, 0.2299], ["Ga", 0.0, 0.0, 0.2299], ["Ga", 0.1667, 0.3333, 0.2299], ["Ga", 0.3333, 0.6667, 0.2299], ["Ga", 0.3333, 0.1667, 0.2299], ["Ga", 0.5, 0.5, 0.2299], ["Ga", 0.6667, 0.8333, 0.2299], ["Ga", 0.5, 0.0, 0.2299], ["Ga", 0.6667, 0.3333, 0.2299], ["Ga", 0.8333, 0.6667, 0.2299], ["Ga", 0.8333, 0.1667, 0.2299], ["N", 0.1667, 0.6667, 0.244], ["N", 0.3333, 1.0, 0.244], ["N", 0.1667, 0.1667, 0.244], ["N", 0.3333, 0.5, 0.244], ["N", 0.5, 0.8333, 0.244], ["N", 0.5, 0.3333, 0.244], ["N", 0.6667, 0.6667, 0.244], ["N", 0.8333, 1.0, 0.244], ["N", 0.6667, 0.1667, 0.244], ["N", 0.8333, 0.5, 0.244], ["N", 0.0, 0.8333, 0.244], ["N", 1.0, 0.3333, 0.244], ["H", 0.3333, 1.0, 0.2666], ["H", 0.1667, 0.1667, 0.2666], ["H", 0.3333, 0.5, 0.2666], ["H", 0.5, 0.8333, 0.2666], ["H", 0.6667, 0.6667, 0.2666], ["H", 0.6667, 0.1667, 0.2666], ["H", 0.8333, 0.5, 0.2666], ["H", 0.0, 0.8333, 0.2666], ["H", 1.0, 0.3333, 0.2666], ["O", 0.4525, 0.4332, 0.905], ["O", 0.5756, 0.3955, 0.8501], ["O", 0.2455, 0.4338, 0.7127], ["Tb", 0.8537, 0.4495, 0.7481], ["Zr", 0.5086, 0.8149, 0.6879], ["Zr", 0.2795, 0.5994, 0.7377], ["O", 0.8706, 0.8732, 0.7192], ["O", 0.2045, 0.706, 0.8317], ["Tb", 0.8101, 0.9873, 0.9308], ["Tb", 0.4003, 0.1985, 0.8794], ["Zr", 0.047, 0.3681, 0.6917], ["O", 0.885, 0.5482, 0.8345], ["O", 0.3195, 0.6833, 0.9617], ["O", 0.1172, 0.7508, 0.9018], ["O", 0.4972, 0.4986, 0.6599], ["O", 0.3929, 0.2121, 0.7961], ["O", 0.5327, 0.8486, 0.8506], ["O", 0.3603, 0.6813, 0.6625], ["O", 0.6745, 0.9875, 0.716], ["Zr", 0.9885, 0.8007, 0.7471], ["Tb", 0.5405, 0.5781, 0.8644], ["O", 0.6186, 0.3053, 0.9052], ["O", 0.6613, 0.3014, 0.6622], ["Tb", 0.1077, 0.1636, 0.7505], ["Tb", 0.6055, 0.2667, 0.8124], ["Tb", 0.3049, 0.0107, 0.6921], ["O", 0.0169, 0.4851, 0.6606], ["O", 0.5114, 0.5118, 0.9621], ["O", 0.1119, 0.9794, 0.7701], ["O", 0.7949, 0.1594, 0.9579], ["O", 0.6555, 0.8279, 0.9572], ["O", 0.729, 0.2432, 0.8512], ["Zr", 0.0528, 0.5406, 0.8083], ["Zr", 0.5177, 0.9811, 0.7563], ["Tb", 0.9666, 0.7807, 0.9266], ["O", 0.1695, 0.3321, 0.6608], ["O", 0.2418, 0.1804, 0.8426], ["O", 0.832, 0.1572, 0.6633], ["Zr", 0.3424, 0.3411, 0.6854], ["Tb", 0.1686, 0.1655, 0.9361], ["O", 0.4913, 0.0058, 0.9598], ["O", 0.9873, 0.9929, 0.9581], ["O", 0.8059, 0.6263, 0.9583], ["O", 0.1847, 0.8442, 0.6597], ["O", 0.8593, 0.6183, 0.7208], ["Zr", 0.7164, 0.8468, 0.7502], ["O", 0.8593, 0.0393, 0.7674], ["O", 0.7529, 0.5837, 0.8997], ["O", 0.9854, 0.6539, 0.7792], ["Zr", 0.872, 0.1658, 0.7997], ["O", 0.9231, 0.4303, 0.8923], ["O", 0.5452, 0.8181, 0.7725], ["O", 0.0484, 0.4128, 0.8427], ["O", 0.6629, 0.3867, 0.7713], ["Zr", 0.2873, 0.3285, 0.8098], ["O", 0.3379, 0.1818, 0.6606], ["Tb", 0.0243, 0.6672, 0.6846], ["O", 0.3252, 0.6534, 0.9007], ["O", 0.0924, 0.5451, 0.7207], ["O", 0.2239, 0.5821, 0.7801], ["Zr", 0.6273, 0.4665, 0.935], ["Zr", 0.6315, 0.1599, 0.9347], ["O", 0.5192, 0.4224, 0.7113], ["O", 0.2706, 0.1736, 0.7171], ["Tb", 0.3095, 0.8343, 0.9308], ["O", 0.8752, 0.1017, 0.842], ["O", 0.3796, 0.804, 0.7234], ["O", 0.1803, 0.3539, 0.958], ["Zr", 0.8717, 0.0079, 0.6863], ["Zr", 0.9172, 0.2572, 0.8734], ["O", 0.5123, 0.1198, 0.7239], ["O", 0.6848, 0.8377, 0.6636], ["O", 0.8444, 0.3148, 0.7117], ["O", 0.1323, 0.8442, 0.7175], ["Tb", 0.3531, 0.536, 0.9366], ["O", 0.4644, 0.0263, 0.9017], ["O", 0.9981, 0.1785, 0.7108], ["O", 0.6624, 0.3293, 0.9608], ["O", 0.9201, 0.3613, 0.7857], ["O", 0.445, 0.0782, 0.843], ["O", 0.1461, 0.8327, 0.9592], ["O", 0.3663, 0.9151, 0.7845], ["Tb", 0.4586, 0.2883, 0.7486], ["O", 0.5093, 0.9931, 0.6658], ["O", 0.7316, 0.1033, 0.8998], ["O", 0.7236, 0.7008, 0.8391], ["Tb", 0.4037, 0.7374, 0.8122], ["O", 0.8861, 0.8904, 0.8998], ["Zr", 0.5759, 0.0299, 0.8657], ["Tb", 0.6797, 0.616, 0.6919], ["Tb", 0.1422, 0.6062, 0.8762], ["O", 0.0842, 0.2328, 0.7972], ["O", 0.847, 0.657, 0.66], ["Tb", 0.0264, 0.0271, 0.8654], ["O", 0.5653, 0.7063, 0.7184], ["O", 0.3503, 0.19, 0.9579], ["O", 0.3146, 0.3603, 0.7659], ["O", 0.8014, 0.7547, 0.7744], ["O", 0.031, 0.8779, 0.8312], ["O", 0.0257, 0.1967, 0.8978], ["O", 0.1957, 0.064, 0.8979], ["Tb", 0.2473, 0.9924, 0.8109], ["Zr", 0.7639, 0.4451, 0.8726], ["O", 0.001, 0.0006, 0.6599], ["Zr", 0.6755, 0.1757, 0.6896], ["Zr", 0.8684, 0.713, 0.8148], ["O", 0.3876, 0.5252, 0.8283], ["O", 0.66, 0.1136, 0.7873]]}, "definitions": "The barrier for holes is the channel's valence edge less the insulator's, and that for electrons is the insulator's conduction edge less the channel's. By our own rule, the glass's valence edge passes over one filled level for every 20 anions, which in oxides usually puts it 0.2 to 0.7 eV under the highest, and with nitrogen can put it further. Its conduction edge passes over up to as many empty levels that are spread over fewer than ten atoms.", "run_times": ["r²SCAN and HSE06 on the channel's crystal in our DFT code (4 atoms): 11 s on 16 vCPUs (Intel Xeon).", "melt, quench and vibrations of the glass with PET-MAD, 6 runs (99 atoms): 1,735 to 2,112 s each on 4 vCPUs (AMD EPYC).", "r²SCAN relaxation of the glass in our DFT code, 6 runs (99 atoms): 148 to 785 s each on 16 vCPUs (AMD EPYC).", "levels of the glass in our DFT code, once with HSE06 and twice with dielectric-dependent PBE0, 6 runs (99 atoms): 229 to 512 s each on 16 vCPUs (AMD EPYC, Intel Xeon).", "melt and quench of the insulator on the channel with PET-MAD, 10 runs (276 atoms): 884 to 5,832 s each on 16 vCPUs (AMD EPYC, Intel Xeon).", "r²SCAN relaxation of the stack in our DFT code, 10 runs (366 atoms): 311 to 855 s each on 16 vCPUs (AMD EPYC, Intel Xeon)."]}